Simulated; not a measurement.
{"formula": "RuSn6Bi2", "space_group": "P-62m", "property": "Mössbauer parameters", "of": {"nucleus": "119Sn"}, "method": {"name": "r²SCAN+rVV10", "program": "dft", "known_error": "In our tests its isomer shifts missed 27 measured ones by 0.12 mm/s on average, and its splittings were typically a quarter off, and too large for tin(II)."}, "notes": ["The parameters are for atoms at rest. Velocities are for the γ ray of 23.87 keV. The splitting has the sign of eQVzz, for the excited level's tabulated quadrupole moment Q of −132 mb (Stone, IAEA, INDC(NDS)-0833, 2021). A site's number counts its element's sites in the structure's order.", "The isomer shift is against CaSnO₃ or SnO₂, from the density at the nucleus by a straight line that is fitted to the measured shifts of 27 sites. How well it ranks similar crystals hasn't been tested.", "Spin–orbit coupling is left out, which can move the gradients at and beside Sn and Bi. In our tests it moved some heavy elements' by next to nothing, and Bi's in Bi₂Se₃ by over half."], "values": {"sites": {"Sn1": {"isomer_shift_mm_per_s": 2.76, "quadrupole_splitting_mm_per_s": 1.46, "Vzz_1e21_V_per_m2": -17.2, "asymmetry": 0.42, "Vzz_axis": "at right angles to c (towards a neighbouring Ru)"}, "Sn2": {"isomer_shift_mm_per_s": 2.39, "quadrupole_splitting_mm_per_s": -1.33, "Vzz_1e21_V_per_m2": 15.5, "asymmetry": 0.44, "Vzz_axis": "at right angles to c"}}, "mean_isomer_shift_mm_per_s": 2.57}, "structure": {"cell": {"a": 8.112, "c": 4.158}, "sites": [["Ru", "1a", 0, 0, 0], ["Sn", "3f", 0.3468, 0, 0], ["Sn", "3g", 0.7706, 0, 0.5], ["Bi", "2d", "1/3", "2/3", 0.5]], "relaxed_in": "r²SCAN+rVV10", "starting_structure": "a calculated one from the Alexandria database"}, "ground_state": {"method": "r²SCAN+rVV10", "program": "dft", "energy_above_hull_meV_per_atom": 119, "magnetic_order": "none"}, "notes_on_the_results": {"notes": ["By Löwdin's projections, Sn1's valence shell holds 1.68 s and 2.32 p electrons, of which the p orbital along the axis of Vzz holds 0.89 electrons, and the two across it 0.72 each on average; Sn2's valence shell holds 1.54 s and 2.42 p electrons, of which the p orbital along the axis of Vzz holds 0.72 electrons, and the two across it 0.85 each on average. These counts move charge from anions to cations, so they compare only between sites with like neighbours, and to about 0.03 electron. In our tests an imbalance of under 0.2 electron followed the gradient poorly. In a few test crystals an s electron was worth about +3.6 mm/s of shift, and a p electron −0.4."]}, "run_times": {"this_property": ["r²SCAN+rVV10 single point with electric field gradients, 2 runs (9 atoms): 9 s (960 k-points) and 18 s (2,000 k-points) on 16 vCPUs (AMD EPYC).", "r²SCAN+rVV10 single point (9 atoms, 432 k-points): 28 s on 4 vCPUs (AMD EPYC).", "Together these used 9.1 vCPU-minutes."]}}